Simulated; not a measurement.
{"formula": "Mo2CuAl5", "space_group": "P4/mmm", "property": "Bader charges", "method": {"name": "r²SCAN, with Bader's analysis of an all-electron density by linearised augmented plane waves (LAPW), on the structure that was relaxed by PAW", "program": "The DFT code, after a first analysis in the DFT code", "known_error": "LAPW is used since a transition metal here has several Al neighbours, and the boundary between them is sensitive to the density near Al. We give no figure for LAPW's own error, and these values are for one functional, one volume and one k-mesh, and for its default basis."}, "notes": ["Sites are numbered by element in the order of the structure's list, and are given only where an element's atoms differ by 0.05 e or more.", "A Bader charge is not an oxidation state: in a salt it's usually smaller, and in an alloy it also counts how the atoms share the space.", "Our own script averages the atoms' charges, and gives any maximum of the density on a bond between two like atoms of a non-metal or metalloid to those atoms.", "Electrons between the atoms, as in an electride, count as an atom's unless the density has a maximum there."], "structure": {"cell": {"a": 3.757, "c": 8.216}, "sites": [["Mo", "1a", 0, 0, 0], ["Mo", "1d", 0.5, 0.5, 0.5], ["Cu", "1b", 0, 0, 0.5], ["Al", "1c", 0.5, 0.5, 0], ["Al", "4i", 0, 0.5, 0.2622]], "relaxed_in": "r²SCAN", "starting_structure": "a calculated one from the Materials Project"}, "values": {"mean_charges_e": {"Mo": -2.43, "Cu": -0.69, "Al": 1.11}, "charges_of_unlike_sites_e": {"Mo1": -2.53, "Mo2": -2.32, "Al1": 0.99, "Al2": 1.14}, "mean_basin_volumes_Å3": {"Mo": 27.0, "Cu": 14.1, "Al": 9.6}}, "ground_state": {"method": "r²SCAN", "program": "dft", "energy_above_hull_meV_per_atom": 50, "magnetic_order": "none"}, "notes_on_the_results": {"notes": ["No other run in this record confirms LAPW's figures.", "The remaining notes are on the crystal's structure and ground state.", "The crystal lies 50 meV per atom above another structure of this formula, one from our own calculations in space group P-4m2."]}, "run_times": {"this_property": ["r²SCAN single point with Bader charges (8 atoms, 726 k-points): 40 s on 4 vCPUs (AMD EPYC).", "r²SCAN all-electron LAPW single point with Bader charges (8 atoms, 726 k-points): 63 s on 16 vCPUs (Intel Xeon).", "Together these used 19 vCPU-minutes."]}}